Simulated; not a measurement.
{"formula": "SrMg2Sn", "space_group": "P4/nmm", "property": "relaxed structure and formation energy", "method": {"name": "r²SCAN", "program": "dft", "known_error": "On alloys and other crystals with few anions or none in our tests, it missed measured formation enthalpies by 0.05 eV per atom and volumes by 1.5% on average. Its competing phases and elements may have used any of our builds. Put on one zero, their energies agreed within 0.13 meV per atom in nine of ten, but about one magnetic run in fifty ended in another state."}, "notes": ["A learned potential took the relaxation's first steps, and DFT finished it. No distortion of lower symmetry was looked for, except any that an order of spins or orbitals brings, so the crystal may be unstable against one.", "The values with spin–orbit coupling rest on a further run, with no atom moved. All the others leave it out.", "The hull is built from a list of measured and predicted phases of these elements, in the same method. Most of those were relaxed by a learned potential and then loosely by DFT, which in a few left the potential's cell as it was.", "The states at the Fermi level are averaged over about 0.1 eV.", "A label such as Mg1 counts that element's sites, in the structure's order.", "The formation energy is relative to fcc Sr (ferromagnetic in r²SCAN, unlike the real metal; the moments lower that metal by about 8 meV per Sr atom), hcp Mg and grey Sn.", "Our list of phases has no other structure of this formula, so none was compared.", "r²SCAN puts grey tin, the reference for Sn, about 0.1 eV per atom too far below white tin, the metal (against the real difference in Mehl et al., arXiv:2010.07168). So a metal's formation energy can be about 0.1 eV too high for each Sn atom, as our fit to measured intermetallics also finds, with a wide scatter. That changes its energy above the hull only where elemental Sn is a competing phase."], "structure": {"origin_choice": 2, "cell": {"a": 4.642, "c": 11.067}, "sites": [["Sr", "2c", 0.25, 0.25, 0.2549], ["Mg", "2a", 0.75, 0.25, 0], ["Mg", "2c", 0.25, 0.25, 0.5657], ["Sn", "2c", 0.25, 0.25, 0.8368]], "relaxed_in": "r²SCAN", "before_relaxation": {"source": "a calculated one from the Alexandria database", "space_group": "P4/nmm", "origin_choice": 2, "cell": {"a": 4.652, "c": 11.138}, "sites": [["Sr", "2c", 0.25, 0.25, 0.2544], ["Mg", "2a", 0.75, 0.25, 0], ["Mg", "2c", 0.25, 0.25, 0.5627], ["Sn", "2c", 0.25, 0.25, 0.835]]}}, "values": {"formation_energy_eV_per_atom": -0.384, "energy_above_hull_meV_per_atom": 117, "cohesive_energy_eV_per_atom": 2.5, "band_gap_eV": 0.0, "states_at_fermi_level_per_eV_per_atom": 0.2, "unenhanced_sommerfeld_coefficient_mJ_per_K2_per_mol_of_atoms": 0.47, "density_g_per_cm3": 3.55, "volume_Å3_per_atom": 29.81, "magnetic_order": "none", "formation_energy_with_spin_orbit_eV_per_atom": -0.385, "band_gap_with_spin_orbit_eV": 0.0, "states_at_fermi_level_with_spin_orbit_per_eV_per_atom": 0.2, "dimensions_of_bonding": 3, "is_polar": false, "nearest_neighbours_Å": {"Mg–Sn": 2.94, "Sr–Sn": 3.44}, "neighbours": {"Sr": "4 Sn at 3.44 Å and 9 Mg (1 at 3.44, 4 at 3.65 and 4 at 3.84 Å)", "Mg1": "4 Sn at 2.94 Å, 4 Mg at 3.28 Å and 4 Sr at 3.65 Å", "Mg2": "1 Sn at 3.00 Å, 5 Sr (1 at 3.44 and 4 at 3.84 Å) and 4 Mg at 3.59 Å", "Sn": "5 Mg (4 at 2.94 and 1 at 3.00 Å) and 4 Sr at 3.44 Å"}, "lowest_mixture_of_other_formulas": [{"formula": "SrMgSn", "space_group": "Pnma", "share_of_atoms": 0.75, "formation_energy_eV_per_atom": -0.667, "structure_is_from": "the Materials Project"}, {"formula": "Mg", "share_of_atoms": 0.25}], "energy_above_that_mixture_meV_per_atom": 117}, "notes_on_the_results": {"notes": ["No moments survive from a start with parallel spins.", "Its electrons could fill whole bands, but these overlap the next by at least 1.67 eV."]}, "run_times": {"relaxation_and_ground_state": ["The learned potential PET-MAD, first guess at the structure, which DFT may not use (8 atoms): 17 s on 4 vCPUs (AMD EPYC).", "r²SCAN single point, 4 runs (8 atoms): from 11 s (128 k-points, light settings) to 22 s (36 k-points, spin-polarised) on 4 vCPUs (Intel Xeon), summing to 64 s.", "r²SCAN relaxation (8 atoms, 192 k-points, 5 steps): 27 s on 4 vCPUs (Intel Xeon).", "r²SCAN single point with band energies (8 atoms, 196 k-points, bands at 93 k-points): 17 s on 4 vCPUs (Intel Xeon).", "r²SCAN single point with density of states (8 atoms, 147 k-points, 1,176-point k-mesh for the density of states): 18 s on 4 vCPUs (Intel Xeon).", "r²SCAN+SOC single point with density of states (8 atoms, 147 k-points, 1,176-point k-mesh for the density of states): 33 s on 16 vCPUs (Intel Xeon).", "Together these used 18 vCPU-minutes."]}}